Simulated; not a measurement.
{"formula": "K5Ni3N3", "space_group": "P-62m", "property": "relaxed structure and formation energy", "method": {"name": "r²SCAN", "program": "dft", "known_error": "On compounds other than oxides and halides in our tests, it missed measured formation enthalpies by 0.06 eV per atom and volumes by 1.6% on average. Its competing phases and elements may have used any of our builds. Put on one zero, their energies agreed within 0.13 meV per atom in nine of ten, but about one magnetic run in fifty ended in another state."}, "notes": ["A learned potential took the relaxation's first steps, and DFT finished it. No distortion of lower symmetry was looked for, except any that an order of spins or orbitals brings, so the crystal may be unstable against one.", "The hull is built from a list of measured and predicted phases of these elements, in the same method. Most of those were relaxed by a learned potential and then loosely by DFT, which in a few left the potential's cell as it was.", "In our tests the cohesive energies of 22 transition metals missed by 0.4 eV per atom on average, and a compound carries its elements' errors in proportion.", "The states at the Fermi level are averaged over about 0.1 eV.", "A label such as K1 counts that element's sites, in the structure's order.", "The formation energy is relative to bcc K, ferromagnetic fcc Ni and N₂ molecules.", "Our list of phases has no other structure of this formula, so none was compared."], "caution": "Some of these results are doubtful; see the notes after them.", "values": {"formation_energy_eV_per_atom": -0.148, "energy_above_hull_meV_per_atom": 0, "cohesive_energy_eV_per_atom": 3.11, "band_gap_eV": 0.0, "states_at_fermi_level_per_eV_per_atom": 0.27, "unenhanced_sommerfeld_coefficient_mJ_per_K2_per_mol_of_atoms": 0.65, "density_g_per_cm3": 2.88, "volume_Å3_per_atom": 21.67, "magnetic_order": "none", "list_of_orders": [{"order": "parallel spins", "energy_meV_per_magnetic_atom": -3.5}, {"order": "no moments", "energy_meV_per_magnetic_atom": 0}], "dimensions_of_bonding": 3, "is_polar": false, "nearest_neighbours_Å": {"Ni–N": 1.72, "K–N": 2.85}, "neighbours": {"K1": "3 N at 2.85 Å, 3 K at 3.32 Å and 6 Ni at 3.33 Å", "K2": "3 N (2 at 2.93 and 1 at 3.28 Å), 2 K at 3.32 Å and 4 Ni at 3.40 Å", "Ni": "2 N at 1.72 Å (179° apart) and 8 K (4 at 3.33 and 4 at 3.40 Å)", "N": "2 Ni at 1.72 Å (179° apart) and 5 K (2 at 2.85, 2 at 2.93 and 1 at 3.28 Å) [distorted NNi₂K₅ pentagonal bipyramid]"}, "shortest_distances_of_other_pairs_Å": {"Ni–Ni": 3.44}, "lowest_mixture_of_other_formulas": [{"formula": "KN2", "space_group": "C2/m", "share_of_atoms": 0.409, "formation_energy_eV_per_atom": -0.21, "structure_is_from": "Alexandria"}, {"formula": "K", "share_of_atoms": 0.318}, {"formula": "Ni", "share_of_atoms": 0.273}], "energy_above_that_mixture_meV_per_atom": -62}, "structure": {"cell": {"a": 8.944, "c": 3.44}, "sites": [["K", "2c", "1/3", "2/3", 0], ["K", "3f", 0.2668, 0, 0], ["Ni", "3g", 0.6348, 0, 0.5], ["N", "3f", 0.6339, 0, 0]], "relaxed_in": "r²SCAN", "before_relaxation": {"source": "a calculated one from the Alexandria database", "space_group": "P-62m", "cell": {"a": 9.036, "c": 3.48}, "sites": [["K", "2c", "1/3", "2/3", 0], ["K", "3f", 0.2636, 0, 0], ["Ni", "3g", 0.6356, 0, 0.5], ["N", "3f", 0.6347, 0, 0]]}}, "notes_on_the_results": {"notes": ["The relaxed crystal is itself among the listed phases, one built by analogy with a form of Li₅Ni₃N₃.", "This is the lowest state found from eight collinear starts. The list's distances and energies, per Ni, are from rougher runs with fewer k-points, on the structure relaxed from parallel spins. The differences below zero are too small for those runs to tell, and the lowest had no final run."]}, "run_times": {"relaxation_and_ground_state": ["The learned potential PET-OMat, first guess at the structure, which DFT may not use (11 atoms): 10 s on 4 vCPUs (AMD EPYC).", "r²SCAN single point, 7 runs (11 atoms): from 13 s (160 k-points, spin-polarised, light settings) to 56 s (504 k-points) on 4 vCPUs, summing to 3.4 min.", "r²SCAN single point, 8 runs (spin-polarised): from 7 s (22 atoms, 80 k-points, light settings) to 26 s (11 atoms, 504 k-points) on 16 vCPUs, summing to 2.0 min.", "r²SCAN relaxation, 2 runs (11 atoms, 275 k-points, spin-polarised, 5 steps): 21 to 28 s each on 16 vCPUs (Intel Xeon).", "r²SCAN single point with band energies (11 atoms, 300 k-points, bands at 118 k-points): 8 s on 16 vCPUs (AMD EPYC).", "Together these used 62 vCPU-minutes."]}}